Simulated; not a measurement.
{"formula": "PdAg2Zn5", "space_group": "I4/mmm", "property": "electric field gradients and quadrupole couplings", "method": {"name": "r²SCAN", "program": "our DFT code", "known_error": "In our tests on 74 crystals, 83 quadrupole couplings of various elements lay typically 10% from the measured ones, and within 25% four times in five, though small ones can be far off."}, "notes": ["The gradients are for atoms at rest. Vzz is the tensor's principal value of largest size. A coupling is the size of eQVzz/h, for the isotope's tabulated quadrupole moment Q (Stone, IAEA, INDC(NDS)-0833, 2021). A site's number counts its element's sites in the structure's order.", "The gradient at Pd is what is left of large parts that cancel. In our repeats of gradients over 0.3 × 10²¹ V/m² that passed our other checks, our DFT code's and VASP's sizes differed by over a quarter at 3 of 36 sites of Pd and 12 of 55 of Pt."], "caution": "Some of these results are doubtful; see the notes after them.", "values": {"sites": {"Pd": {"Vzz_1e21_V_per_m2": 0.18, "asymmetry": 0.0, "isotope": "105Pd", "quadrupole_coupling_size_MHz": 2.86, "highest_NQR_line_MHz": 0.857}, "Ag": {"Vzz_1e21_V_per_m2": 3.22, "asymmetry": 0.0}, "Zn1": {"Vzz_1e21_V_per_m2": 2.76, "asymmetry": 0.0, "Vzz_axis": "along c", "isotope": "67Zn", "quadrupole_coupling_size_MHz": 8.14, "highest_NQR_line_MHz": 2.44}, "Zn2": {"Vzz_1e21_V_per_m2": -1.57, "asymmetry": 0.92, "Vzz_axis": "at right angles to c", "isotope": "67Zn", "quadrupole_coupling_size_MHz": 4.63, "highest_NQR_line_MHz": 1.24}}}, "structure": {"cell": {"a": 4.027, "c": 14.527}, "sites": [["Pd", "2a", 0, 0, 0], ["Ag", "4e", 0, 0, 0.2465], ["Zn", "2b", 0, 0, 0.5], ["Zn", "8g", 0, 0.5, 0.119]], "relaxed_in": "r²SCAN", "starting_structure": "a calculated one from the Alexandria database"}, "ground_state": {"method": "r²SCAN", "program": "our DFT code", "energy_above_hull_meV_per_atom": 28, "magnetic_order": "none"}, "notes_on_the_results": {"notes": ["At Pd and Ag, a coarser mesh of k-points may change the gradient by up to a quarter, or by 0.04 × 10²¹ V/m² where it is small.", "Where the asymmetry is near 1, Vzz's sign and axis say little."]}, "run_times": {"this_property": ["Our DFT code, r²SCAN single point with electric field gradients (8 atoms, 3,200 k-points): 13 s on 16 vCPUs (AMD EPYC).", "Our DFT code, r²SCAN single point with electric field gradients (8 atoms, 1,728 k-points): 26 s on 4 vCPUs (AMD EPYC).", "Together these used 5.2 vCPU-minutes."]}}